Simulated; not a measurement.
{"formula": "MnO2", "space_group": "P4_2/m", "property": "magnetic ground state among collinear orders", "method": {"name": "r²SCAN+U (U = 1.7 eV on Mn)", "program": "dft", "known_error": "On oxides and halides with a U in our tests, it told rightly whether a magnet has a net moment or is an antiferromagnet in 158 of 184, missed measured ordered moments by 0.3 μB on average, and gave an order to 10 of 11 that really have none. Its competing phases and elements may have used one too. Put on one zero, their energies agreed within 0.13 meV per atom in nine of ten, but about one magnetic run in fifty ended in another state."}, "notes": ["The moments are spins alone, and a site's is that within a sphere whose radius is about 0.4 of its atom's shortest bond.", "A label such as Mn1 counts that element's sites, in the structure's order.", "In our tests on oxides, the gap in r²SCAN with a U missed measured ones by 0.5 eV on average, and was about as often too wide as too narrow."], "caution": "Some of these results are doubtful; see the notes after them.", "values": {"magnetic_order": "antiferromagnetic", "kind_of_order_is_decided_in_this_method": true, "net_moment_μB_per_formula_unit": 0.0, "site_moments_μB": {"Mn1": [2.7, -2.7], "Mn2": [2.59, -2.59], "O2": [0.05, -0.05], "O3": [0.06, -0.06]}, "list_of_orders": [{"order": "the ground state's order (spins opposed in none of the Mn1–Mn1 pairs at 2.87 Å, none of the Mn1–Mn2 pairs at 2.87 Å, all of the Mn2–Mn2 pairs at 3.42 Å and all of the Mn1–Mn2 pairs at 5.02 Å)", "energy_meV_per_magnetic_atom": -12.5}, {"order": "spins opposed in none of the Mn1–Mn1 pairs at 2.87 Å, half of the Mn1–Mn2 pairs at 2.87 Å, all of the Mn2–Mn2 pairs at 3.42 Å and half of the Mn1–Mn2 pairs at 5.02 Å", "energy_meV_per_magnetic_atom": -4.2}, {"order": "spins opposed in none of the Mn1–Mn1 pairs at 2.87 Å, 1/4 of the Mn1–Mn2 pairs at 2.87 Å, half of the Mn2–Mn2 pairs at 3.42 Å and 1/4 of the Mn1–Mn2 pairs at 5.02 Å", "energy_meV_per_magnetic_atom": -2.9}, {"order": "parallel spins", "energy_meV_per_magnetic_atom": 0}, {"order": "spins opposed in all of the Mn1–Mn1 pairs at 2.87 Å, half of the Mn1–Mn2 pairs at 2.87 Å, half of the Mn2–Mn2 pairs at 3.42 Å and all of the Mn1–Mn2 pairs at 5.02 Å", "energy_meV_per_magnetic_atom": 10.2}]}, "structure": {"cell": {"a": 9.344, "c": 2.864}, "sites": [["Mn", "2c", 0, 0.5, 0], ["Mn", "4j", 0.2341, 0.0175, 0], ["O", "4j", 0.0842, 0.1525, 0], ["O", "4j", 0.1121, 0.6703, 0], ["O", "4j", 0.4049, 0.9051, 0]], "relaxed_in": "r²SCAN+U (U = 1.7 eV on Mn)", "starting_structure": "a calculated one from the Materials Project"}, "ground_state": {"method": "r²SCAN+U", "program": "dft", "energy_above_hull_meV_per_atom": 27}, "notes_on_the_results": {"notes": ["By their coarse meshes of k-points, the list's energies can be several meV off.", "The crystal lies 27 meV per atom above another structure of this formula, a measured one (COD 1514234) in space group P4_2/mnm.", "Spins are parallel out to 2.87 Å, and opposed in all of the Mn2–Mn2 pairs at 3.42 Å and in none at 4.39 Å.", "This is the lowest state found from 17 collinear starts. The list's distances and energies, per Mn, are from rougher runs with fewer k-points, on the structure relaxed from parallel spins. With the two compared states relaxed and with the full k-points, this state lies 13.4 meV per Mn below parallel spins. The list leaves out further states, from −2.2 up."]}}